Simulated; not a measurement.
{"material": "amorphous Hf₇₀Al₂₅Si₅ oxynitride with 50% N", "nominal_atomic_percent": {"Al": 10.0, "Hf": 28.0, "N": 30.0, "O": 30.0, "Si": 2.0}, "how_its_cells_were_made": "The learned potential PET-MAD-S 1.6 cooled 6 melts of about 100 atoms (starting temperature 4400 to 4500 K) at 97 to 99 K/ps, with its pressure corrected to DFT's, to 45% of their starting temperature, and then to 300 K in a few ps. VASP, in r²SCAN+rVV10 without spin, then relaxed each glass's atoms and volume at 0 K. Springs kept the hot anions from pairing. So fast a quench leaves more disorder than a real glass has, and the composition may really crystallise or unmix.", "cell": "Number 6 of 6. One cell's values scatter about the glass's.", "atoms_in_the_cell": {"Al": 10, "Hf": 28, "N": 30, "O": 30, "Si": 2}, "structure": {"method": "A learned potential's quench, last relaxed in r²SCAN+rVV10 by our DFT code.", "cubic_cell_side_angstrom": 10.871, "positions_angstrom": {"Al": [[6.64, 8.97, 0.24], [7.15, 1.72, 5.84], [9.44, 9.3, 8.4], [1.54, 0.24, 10.31], [0.86, 3.31, 0.93], [3.34, 3.38, 4.95], [8.94, 2.91, 3.57], [6.98, 8.19, 6.15], [7.96, 5.68, 4.85], [2.11, 4.28, 9.67]], "Hf": [[10.52, 3.94, 5.83], [2.28, 8.21, 4.07], [4.13, 0.35, 5.26], [3.18, 2.81, 2.28], [8.16, 4.06, 8.21], [4.82, 5.97, 4.62], [3.01, 5.96, 1.9], [7.18, 0.94, 8.96], [2.36, 5.53, 6.6], [8.79, 0.72, 0.92], [8.58, 3.9, 0.57], [1.43, 10.21, 6.89], [5.11, 3.53, 7.53], [6.09, 1.81, 3.25], [1.39, 7.59, 9.31], [8.56, 8.74, 3.14], [4.9, 3.85, 10.66], [5.34, 9.08, 2.96], [10.32, 7.56, 6.11], [0.14, 9.43, 1.17], [10.33, 6.11, 2.77], [10.45, 1.82, 9.13], [5.13, 0.49, 0.34], [6.39, 6.2, 1.69], [3.48, 1.36, 8.67], [0.52, 0.71, 3.54], [5.55, 6.73, 9.19], [9.07, 7.04, 10.76]], "N": [[4.02, 1.94, 3.97], [4.72, 9.29, 0.72], [2.71, 4.17, 0.65], [3.56, 4.51, 3.39], [9.91, 7.84, 1.74], [9.57, 10.52, 2.56], [4.57, 7.08, 2.78], [10.68, 0.5, 0.03], [0.34, 5.81, 6.36], [1.46, 0.7, 8.46], [4.27, 4.53, 6.05], [6.96, 2.43, 7.43], [7.18, 10.72, 10.78], [7.08, 8.22, 1.87], [3.82, 8.18, 9.13], [6.15, 4.82, 8.71], [0.63, 3.26, 9.99], [0.29, 8.71, 7.86], [3.58, 3.43, 8.94], [1.27, 2.09, 2.29], [6.12, 0.58, 4.98], [8.2, 2.35, 2.02], [1.41, 6.64, 2.94], [9.19, 7.12, 4.38], [8.5, 2.35, 9.92], [7.06, 7.5, 10.11], [5.08, 10.77, 8.88], [1.81, 9.35, 10.61], [3.78, 9.61, 4.08], [3.17, 6.99, 5.5]], "O": [[6.9, 8.88, 4.5], [5.95, 0.12, 2.26], [0.09, 6.59, 10.23], [8.56, 4.9, 6.42], [8.45, 5.81, 1.49], [2.67, 7.18, 0.31], [1.61, 0.51, 5.28], [0.74, 8.84, 5.25], [9.5, 8.91, 10.12], [4.97, 2.36, 1.41], [4.0, 1.81, 6.79], [1.72, 3.69, 5.64], [6.56, 6.52, 5.75], [7.45, 2.81, 4.54], [4.88, 5.94, 0.12], [2.22, 5.78, 8.64], [9.42, 4.56, 4.07], [8.9, 0.1, 8.17], [8.8, 5.16, 9.77], [3.11, 0.99, 10.75], [5.59, 2.09, 9.83], [3.42, 9.91, 7.01], [9.96, 3.0, 7.49], [10.15, 2.09, 4.55], [1.33, 9.83, 2.71], [10.44, 4.33, 1.56], [5.74, 8.47, 7.41], [6.62, 4.29, 0.77], [6.68, 5.39, 3.54], [8.56, 8.36, 7.05]], "Si": [[3.39, 8.61, 10.78], [4.56, 9.35, 8.13]]}}, "density": {"method": "The volume that VASP's r²SCAN+rVV10 gave after the learned potential's quench.", "known_error": "It was 4% from the measured density (root mean square) in 45 oxide glasses and dense films.", "g_per_cm3": 8.04}, "thermal_conductivity": {"method": "Calculated by the harmonic theory of Allen and Feldman, in r²SCAN+rVV10 without spin, by our plane-wave PAW DFT code. That relaxed the cell's atoms again at its volume, to 0.003 eV/Å, and found its force constants by perturbation theory, at 500 eV and Γ. They were interpolated to 4×4×4 wavevectors, with the long-ranged forces of the Born charges. A mode's diffusivity sums its couplings to the others by the heat flux, and we gave that sum's delta function a Gaussian's standard deviation of 1.3 meV, which is four spacings of the lower half of the modes. The modes have Bose–Einstein statistics, and the structure is frozen at every temperature. Anharmonicity, the long free paths of sound waves, any electrons' heat and a film's interfaces are left out.", "known_error": "It usually reads low, and it failed its check on films. For about 55 bulk oxide glasses at room temperature, it gave a median 0.8 of the measured value, and 0.65 to 1.1 for eight in ten. About a quarter of those were measured as diffusivities, which we multiplied by our own heat capacities. For 19 oxide and nitride films the median was 0.8 too, but that range was 0.5 to 1.6, and it predicted the changes between one laboratory's films no better than assuming none. In–Zn and In–Ga–Zn oxides read 0.45 to 0.75, and no oxide of Hf or Zr could be checked. Other temperatures are nearly unchecked, and the cold values can be much lower still, as Si₃N₄'s was at 100 K.", "at_300_k_w_per_m_k": 0.701, "along_x_y_and_z_at_300_k_w_per_m_k": [0.69, 0.705, 0.707], "by_temperature_w_per_m_k": {"100 K": 0.332, "150 K": 0.459, "200 K": 0.562, "250 K": 0.641, "300 K": 0.701, "400 K": 0.779, "500 K": 0.823, "600 K": 0.851}}, "dielectric_response": {"method": "Perturbation theory in r²SCAN+rVV10 by our DFT code, on a shifted 2×2×2 mesh, with the ions' part from the harmonic modes at Γ. One soft mode can dominate that part in a cell.", "known_error": "These weren't themselves checked against measurements. In 356 oxide cells both constants were a median 2% above those of a method in VASP, whose static constant erred by about 25% against measured oxides. That one was 1.6 to 1.8 times too high for five of nine films with much La or Zr, and only 0.4 to 0.6 of the four highest measured constants, those of Nb₂O₅, SrTa₂O₆, LaLuO₃ and a bismuth borate.", "electronic_dielectric_constant": 5.09, "static_dielectric_constant": 18.0, "mean_born_charges_e": {"Al": 2.89, "Hf": 4.64, "N": -3.01, "O": -2.51, "Si": 3.36}}, "run_times": ["r²SCAN+rVV10 relaxation, perturbation theory with a field and Allen–Feldman sums in our DFT code (100 atoms): 693 s on 16 vCPUs (AMD EPYC)."]}